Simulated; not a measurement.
{"formula": "BiSe2", "space_group": "C2/m", "property": "lattice thermal conductivity", "of": {"temperature_K": 300}, "method": {"name": "the phonons' Boltzmann equation with three-phonon, four-phonon and isotope scattering, and wave-like tunnelling between branches, on forces from r²SCAN+rVV10", "program": "The DFT code, phono3py 4.13 and FourPhonon 1.3, with our own scripts for the force constants", "known_error": "In our test of r²SCAN+rVV10 near 300 K on 14 crystals of layers or chains, and none of molecules, it was typically a factor of 1.4 from the measured value, and mostly too high."}, "notes": ["The conductivity is a mean over directions, for the perfect lattice as it is at 0 K, whether or not that survives to this temperature.", "The force constants were fitted to the forces in 118 randomly displaced supercells, with Born charges found by perturbation theory with r²SCAN.", "Across weak bonds the value is the least sure: in three layered crystals, other random supercells moved it by 11 to 24%, and the ratio of the best direction to the worst by up to 37%.", "The strongest bonds set the cubic forces' share, which says little of a loosely held atom.", "The carriers' medians are weighted by the heat that each mode carries, and that of the free path needn't be the product of the other two. These medians follow whichever modes still carry the heat, so more scattering can raise them.", "The carriers' speed along a direction is only its part that way, and the figures that name no direction are of the mean.", "Branches are counted from the lowest at each wavevector.", "The phonons' mesh has 850 wavevectors, and a listed mode's share of the heat is that of all its equivalent wavevectors together. The modes nearest Γ also stand for the longer waves that the mesh misses, so their shares, and those of the lowest frequencies, depend on the mesh.", "Tunnelling between branches is in the conductivity, and is left out of the shares of the heat and of the medians. Tunnelling isn't calculated again for any figure in grains, with one isotope or without four-phonon scattering.", "The grains' walls are taken to scatter every phonon.", "Wavevectors q are in the reciprocal axes of the conventional cell.", "The vibrations are calculated without spin–orbit coupling, which can shift them with such heavy atoms.", "The remaining notes are on the crystal's structure and ground state.", "The ground state's two gaps alone don't show whether spin–orbit coupling has inverted the bands.", "Without spin–orbit coupling, the gap in r²SCAN+rVV10 of a compound of Pb, Bi or Po can be far wider than the real one, as it is in PbTe and Bi₂Te₃.", "With spin–orbit coupling a gap in r²SCAN+rVV10 is usually too narrow, unless the bands are inverted, so it needn't be nearer the real one than the gap without."], "values": {"conductivity_W_per_m_K": 1.2, "conductivity_by_axis_W_per_m_K": {"a": 1.1, "b": 2.0, "c": 0.8}, "principal_conductivities_W_per_m_K": [0.51, 1.1, 2.0], "isotopically_pure_conductivity_W_per_m_K": 1.2, "conductivity_in_100_nm_grains_W_per_m_K": 0.93, "lattice_thermal_diffusivity_mm2_per_s": 0.83, "isochoric_heat_capacity_MJ_per_m3_K": 1.45, "heat_carriers": {"median_free_path_nm": 17, "median_speed_km_per_s": 1.4, "median_lifetime_ps": 12, "percent_of_heat_capacity_that_carries_half_the_heat": 1.3}, "heat_carriers_along_the_best_direction": {"median_speed_km_per_s": 1.1, "median_lifetime_ps": 8.6, "percent_of_heat_capacity_that_carries_half_the_heat": 1.9}, "heat_carriers_along_the_worst_direction": {"median_speed_km_per_s": 0.85, "median_lifetime_ps": 23, "percent_of_heat_capacity_that_carries_half_the_heat": 0.22}, "frequency_below_which_heat_is_carried_cm-1": {"50%": 26, "90%": 71}, "percent_of_heat_by_frequency_cm-1": {"0 to 10": 7, "10 to 20": 32, "20 to 30": 21, "30 to 40": 13, "40 to 50": 7, "50 to 60": 8, "60 to 70": 2, "70 to 80": 1, "80 to 90": 2, "90 to 100": 2, "over 100": 5}, "percent_of_heat_by_branch": {"1": 18, "2": 21, "3": 22, "4": 7, "5": 4, "6": 3, "7 to 36": 25}, "modes_that_carry_the_most_heat": [{"branch": 3, "at": "q = (1/5, 0, −1/5)", "equivalent_wavevectors": 2, "frequency_cm-1": 15, "speed_km_per_s": 3.0, "lifetime_ps": 76, "percent_of_heat": 4.0}, {"branch": 3, "at": "q = (0, 1/17, 0)", "equivalent_wavevectors": 2, "frequency_cm-1": 14, "speed_km_per_s": 3.0, "lifetime_ps": 76, "percent_of_heat": 3.2}, {"branch": 3, "at": "q = (1/5, 0, 0)", "equivalent_wavevectors": 2, "frequency_cm-1": 16, "speed_km_per_s": 3.2, "lifetime_ps": 57, "percent_of_heat": 2.9}, {"branch": 2, "at": "q = (1/5, 1/17, −1/5)", "equivalent_wavevectors": 4, "frequency_cm-1": 12, "speed_km_per_s": 1.6, "lifetime_ps": 110, "percent_of_heat": 2.5}, {"branch": 2, "at": "q = (1/5, 1/17, 0)", "equivalent_wavevectors": 4, "frequency_cm-1": 12, "speed_km_per_s": 1.7, "lifetime_ps": 69, "percent_of_heat": 1.6}, {"branch": 3, "at": "q = (1/5, 1/17, −1/5)", "equivalent_wavevectors": 4, "frequency_cm-1": 21, "speed_km_per_s": 2.7, "lifetime_ps": 23, "percent_of_heat": 1.5}, {"branch": 3, "at": "q = (1/5, 1/17, 0)", "equivalent_wavevectors": 4, "frequency_cm-1": 19, "speed_km_per_s": 2.5, "lifetime_ps": 25, "percent_of_heat": 1.4}, {"branch": 1, "at": "q = (1/5, 0, −1/5)", "equivalent_wavevectors": 2, "frequency_cm-1": 9, "speed_km_per_s": 1.6, "lifetime_ps": 90, "percent_of_heat": 1.4}], "heat_capacity_weighted_anharmonic_linewidth_percent_of_frequency": 3.7, "cubic_forces_at_classical_thermal_displacements_percent_of_harmonic": 20, "four_phonon_percent_of_heat_carrying_phonons_scattering": 10, "tunnelling_percent_of_conductivity": 11}, "structure": {"cell": {"a": 16.75, "b": 4.163, "c": 12.066, "beta": 127.47}, "sites": [["Bi", "4i", 0.1102, 0, 0.394], ["Bi", "4i", 0.1987, 0, 0.0944], ["Se", "4i", 0.1552, 0, 0.8367], ["Se", "4i", 0.2895, 0, 0.6558], ["Se", "4i", 0.4152, 0, 0.4567], ["Se", "4i", 0.4636, 0, 0.0592]], "relaxed_in": "r²SCAN+rVV10", "starting_structure": "a calculated one from the Materials Project"}, "ground_state": {"method": "r²SCAN+rVV10", "program": "dft", "energy_above_hull_meV_per_atom": 15, "magnetic_order": "none"}, "notes_on_the_results": {"notes": ["The direction of the lowest principal value lies 6° from the normal to a and b.", "The conductivity would be 11% higher without four-phonon scattering, and 4% lower in the relaxation-time approximation.", "Our own correction for the longest sound waves, which phono3py's mesh samples poorly, gives 11% of the conductivity.", "A separate calculation of its harmonic spectrum, by frozen waves, found no imaginary mode at its own wavevectors."]}, "run_times": {"this_property": ["Drawing of randomly displaced supercells: 2 s on 4 vCPUs (AMD EPYC).", "r²SCAN+rVV10 single point, 122 runs: from 10 s (48 atoms, 4 k-points) to 68 s (60 atoms, 18 k-points) on 16 vCPUs, summing to 41 min.", "r²SCAN DFPT permittivity and Born charges with their ground state (12 atoms, 81 k-points, 375-point k-mesh for the density and further k-points of its own for the field's response): 4.4 min on 16 vCPUs (AMD EPYC).", "phono3py and FourPhonon, phonon Boltzmann transport with three-phonon scattering and randomly sampled four-phonon processes, after a fit of force constants to given forces (12 atoms, 850 three-phonon q-points): 7.2 min on 16 vCPUs (Intel Xeon).", "Together these used 14 vCPU-hours."]}}